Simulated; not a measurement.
{"formula": "C14H18Cl2N2O2Pd", "space_group": "P2_1/c", "property": "band gap", "method": {"name": "HSE06, without phonons or spin–orbit coupling, but for the values that name the coupling", "program": "dft", "known_error": ""}, "notes": ["If this gap lies between the filled and the empty d levels of Pd, excitations within that shell can absorb light far below it.", "HSE06's band edges were sought on its k-mesh, at points where the ground state's bands lie at or near their edges, and where its own levels pointed to a narrower gap. So a place that symmetry doesn't fix is usually taken from those bands, and is only rough.", "Coordinates of k are in the reciprocal axes of the conventional cell."], "values": {"band_gap_eV": 3.29, "gap_type": "indirect", "valence_top_at": "zone-boundary point k = (0.5, 0, 0)", "conduction_bottom_at": "zone-boundary point k = (0, 0.5, 0)", "least_direct_gap_eV": 3.51, "least_direct_gap_at": "near k = (0.33, 0.33, 0)", "band_gap_with_spin_orbit_eV": 3.27}, "structure": {"cell": {"a": 4.744, "b": 5.906, "c": 27.047, "beta": 94.05}, "sites": [["N", "4e", 0.1239, 0.2104, 0.9449], ["H", "4e", -0.009, 0.0256, 0.2511], ["H", "4e", 0.0159, 0.5196, 0.8164], ["H", "4e", 0.0168, 0.0946, 0.1253], ["H", "4e", 0.18, 0.1352, 0.46], ["H", "4e", 0.2173, 0.0637, 0.5713], ["H", "4e", 0.2688, 0.6448, 0.7783], ["H", "4e", 0.3027, 0.1365, 0.9336], ["H", "4e", 0.3875, 0.049, 0.1944], ["H", "4e", 0.4158, 0.6098, 0.8614], ["Pd", "2a", 0, 0, 0], ["C", "4e", 0.0883, 0.7352, 0.5949], ["C", "4e", 0.1358, 0.0036, 0.2837], ["C", "4e", 0.1393, 0.5605, 0.6292], ["C", "4e", 0.2518, 0.5698, 0.0986], ["C", "4e", 0.3467, 0.5848, 0.6674], ["C", "4e", 0.4604, 0.5441, 0.137], ["C", "4e", 0.4947, 0.2157, 0.3279], ["O", "4e", 0.3039, 0.2035, 0.2881], ["Cl", "4e", 0.3101, 0.7339, 0.9725]], "relaxed_in": "r²SCAN+rVV10", "starting_structure": "a measured one from the Crystallography Open Database"}, "ground_state": {"method": "r²SCAN+rVV10", "program": "dft", "energy_above_hull_meV_per_atom": 201, "band_gap_eV": 2.25, "magnetic_order": "none"}, "notes_on_the_results": {"notes": ["The gap with spin–orbit coupling is HSE06's, less the 0.02 eV that the coupling takes from the gap in r²SCAN on this structure."]}, "run_times": {"this_property": ["HSE06 single point with band energies (78 atoms, 18 k-points, bands at 6 k-points): 63 s on 32 vCPUs (Intel Xeon).", "r²SCAN single point, 2 runs (78 atoms): 26 s (18 k-points) and 30 s (56 k-points) on 16 vCPUs (Intel Xeon).", "r²SCAN single point with band energies, 3 runs (78 atoms, 18 k-points): from 24 s (bands at 9 k-points) to 51 s (bands at 48 k-points) on 16 vCPUs (Intel Xeon), summing to 1.8 min.", "r²SCAN+SOC single point with band energies (78 atoms, 18 k-points, with a search for the band edges over many further k-points): 43 s on 16 vCPUs (Intel Xeon).", "Together these used 89 vCPU-minutes.", "Of these, the runs added for a study of the band edges with spin–orbit coupling (methods run: r²SCAN, r²SCAN+SOC) used 56 vCPU-minutes.", "A calculation may also rest on runs that weren't added for it."]}}